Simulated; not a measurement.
{"formula": "NaTlRaO3", "space_group": "C2/c", "property": "relaxed structure and formation energy", "method": {"name": "r²SCAN", "program": "our DFT code", "known_error": "On oxides and halides in our tests, it missed measured formation enthalpies by 0.07 eV per atom and volumes by 1% on average."}, "notes": ["A learned potential took the relaxation's first steps, and DFT finished it. No distortion of lower symmetry was looked for, except any that an order of spins or orbitals brings, so the crystal may be unstable against one.", "The values with spin–orbit coupling rest on a further run, with no atom moved. All the others leave it out. In our tests on six compounds, our DFT code and VASP differed by 0.01 eV per atom on average in the coupling's effect on the formation energy.", "The hull is built from a list of measured and predicted phases of these elements, in the same method. Most of those were relaxed by a learned potential and then loosely by DFT, which in a few left the potential's cell as it was.", "Without spin–orbit coupling, which lowers free atoms of Tl, Pb, Bi and Po, the cohesive energy is too high.", "A label such as O1 counts that element's sites, in the structure's order.", "The formation energy is relative to bcc Na, hcp Tl, bcc Ra and O₂ molecules.", "Our list of phases has no other structure of this formula, so none was compared.", "Nearly all the compounds of Ra from which the hull is built are copies of like elements' compounds, so a missing competing phase is likelier than usual.", "Radium has no stable isotope, so this crystal is radioactive.", "The gap in r²SCAN is typically 20 to 30% too narrow, by our tests."], "values": {"formation_energy_eV_per_atom": -1.678, "energy_above_hull_meV_per_atom": 0, "cohesive_energy_eV_per_atom": 3.87, "band_gap_eV": 1.44, "gap_is_direct": true, "least_direct_gap_eV": 1.44, "density_g_per_cm3": 8.18, "volume_Å3_per_atom": 16.97, "magnetic_order": "none", "formation_energy_with_spin_orbit_eV_per_atom": -1.668, "band_gap_with_spin_orbit_eV": 1.42, "least_direct_gap_with_spin_orbit_eV": 1.42, "dimensions_of_bonding": 3, "is_polar": false, "nearest_neighbours_Å": {"Tl–O": 2.16, "Na–O": 2.32, "Ra–O": 2.92}, "neighbours": {"Na": "5 O (1 at 2.32, 2 at 2.36 and 2 at 2.40 Å) [NaO₅ trigonal bipyramid]", "Tl": "5 O (1 at 2.16, 2 at 2.23 and 2 at 2.30 Å) [TlO₅ trigonal bipyramid]", "Ra": "8 O at 2.92 to 2.98 Å [RaO₈ cube]", "O1": "1 Tl at 2.16 Å, 1 Na at 2.32 Å and 4 Ra (2 at 2.97 and 2 at 2.98 Å)", "O2": "2 Tl at 2.23 and 2.30 Å, 2 Na at 2.36 and 2.40 Å and 2 Ra at 2.92 and 2.95 Å"}, "shortest_distances_of_other_pairs_Å": {"Na–Tl": 3.3, "Tl–Tl": 3.3, "Na–Na": 3.31, "Na–Ra": 3.62, "Tl–Ra": 3.69, "Ra–Ra": 3.7}, "lowest_mixture_of_other_formulas": [{"formula": "NaTlO2", "space_group": "R-3m", "share_of_atoms": 0.667, "formation_energy_eV_per_atom": -1.212, "structure_is_from": "the Materials Project"}, {"formula": "RaO", "space_group": "Fm-3m", "share_of_atoms": 0.333, "formation_energy_eV_per_atom": -2.527, "structure_is_by_analogy": true}], "energy_above_that_mixture_meV_per_atom": -28}, "structure": {"cell": {"a": 5.938, "b": 11.818, "c": 5.96, "beta": 103.17}, "sites": [["Na", "4e", 0, 0.0614, 0.25], ["Tl", "4e", 0, 0.4402, 0.25], ["Ra", "4e", 0, 0.7547, 0.25], ["O", "4e", 0, 0.2578, 0.25], ["O", "8f", 0.2338, 0.4425, 0.9899]], "relaxed_in": "r²SCAN", "before_relaxation": {"source": "a guess, made by putting other elements into another crystal's structure, with its cell estimated from like compounds, by learned potentials and a fit to DFT's volumes", "space_group": "C2/c", "cell": {"a": 5.941, "b": 11.834, "c": 5.985, "beta": 101.45}, "sites": [["Na", "4e", 0, 0.0585, 0.25], ["Tl", "4e", 0, 0.4399, 0.25], ["Ra", "4e", 0, 0.7513, 0.25], ["O", "4e", 0, 0.2559, 0.25], ["O", "8f", 0.2308, 0.4421, 0.9841]]}}, "notes_on_the_results": {"notes": ["Through its 5 O, Na shares edges with 2 Na, 2 Tl and 5 Ra, and corners with 5 Tl and 2 Ra. Through its 5 O, Tl shares edges with 2 Na, 2 Tl and 5 Ra, and corners with 5 Na and 2 Ra. Through its 8 O, Ra shares faces with 2 Ra, edges with 5 Na, 5 Tl and 2 Ra, and corners with 2 Na, 2 Tl and 4 Ra.", "The relaxed crystal is itself among the listed phases, one built by analogy with a form of NaTlBaO₃.", "No moments survive from a start with parallel spins.", "The band gap is direct, at Γ. The valence bands are as high at a point near k = (0.17, 0, 0), to within 0.01 eV. Here k is in the reciprocal axes of the conventional cell."]}, "run_times": {"relaxation_and_ground_state": ["The learned potential PET-MAD, first guess at the structure, which DFT may not use (12 atoms): 16 s on 4 vCPUs (Intel Xeon).", "Our DFT code, r²SCAN single point, 3 runs (12 atoms): from 12 s (36 k-points) to 62 s (45 k-points, spin-polarised) on 4 vCPUs (Intel Xeon), summing to 93 s.", "Our DFT code, r²SCAN relaxation (12 atoms, 45 k-points, 8 steps): 88 s on 4 vCPUs (Intel Xeon).", "Our DFT code, r²SCAN single point with band energies (12 atoms, 45 k-points, bands at 95 k-points): 11 s on 16 vCPUs (Intel Xeon).", "Our DFT code, r²SCAN single point with band energies (12 atoms, 45 k-points, bands at 16 k-points): 9 s on 4 vCPUs (AMD EPYC).", "Our DFT code, r²SCAN+SOC single point with band energies (12 atoms, 36 k-points, bands at 12 k-points): 25 s on 16 vCPUs (Intel Xeon).", "Together these used 23 vCPU-minutes."]}}